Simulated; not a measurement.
{"formula": "KNiUTe3", "space_group": "Cmcm", "property": "altermagnetism and spin splitting", "method": {"name": "r²SCAN+rVV10", "program": "dft", "known_error": "Its classing of a given order agreed with a second analysis for all 137 antiferromagnets in our tests, so it is as sure as the calculated order and structure."}, "notes": ["These values belong to the calculated collinear order, which may well not be the real one, and another order would have others.", "In the calculated order, spins are opposed in all of the Ni–U pairs at 3.58 Å and in none of the Ni–Ni pairs at 4.23 Å. The real crystal's pattern can be another.", "The values leave out spin–orbit coupling.", "The remaining notes are on the crystal's structure and ground state.", "A partly filled 5f shell has several states in r²SCAN, and a calculation can end in one that is up to 0.1 eV per atom above the lowest, with another gap and another ranking of the magnetic orders. In our tests, r²SCAN's volumes for metals with moments on uranium ran from 4% too small to 7% too large.", "The moments on uranium are the spins alone, without the orbital moment, which opposes the spin and is usually as large or larger. The real moments on uranium, and their order, may be quite different, and in many such metals they vanish.", "DFT can miss strong correlation in the 5f bands of uranium, so the real states at the Fermi level may be quite different.", "r²SCAN+rVV10 can give a metal moments that are too large, or that the real one lacks, and can choose the wrong order."], "caution": "The crystal's structure or ground state is in some doubt; see the notes after the results.", "values": {"is_altermagnet": false, "largest_spin_moment_within_a_sphere_μB": 2.19, "best_other_order_less_best_altermagnet_meV_per_magnetic_atom": -36}, "structure": {"cell": {"a": 4.227, "b": 15.414, "c": 11.368}, "sites": [["K", "4c", 0, 0.2564, 0.25], ["Ni", "4c", 0, 0.5335, 0.25], ["U", "4a", 0, 0, 0], ["Te", "4c", 0, 0.9363, 0.25], ["Te", "8f", 0, 0.3663, 0.5684]], "relaxed_in": "r²SCAN+rVV10", "starting_structure": "a calculated one from the Open Quantum Materials Database"}, "ground_state": {"method": "r²SCAN+rVV10", "program": "dft", "energy_above_hull_meV_per_atom": 35, "magnetic_order": "antiferromagnetic", "kind_of_order_is_decided_in_this_method": false}, "notes_on_the_results": {"notes": ["It isn't an altermagnet, since a translation takes one spin's atoms to the other's, which makes the two spins' bands the same at every k-point. Of the orders that were searched, the best altermagnet lies 36 meV per Ni or U atom higher. That compares the best order of each sort on the structure and k-points of the search's rougher runs, and so leaves out what each gains by relaxing.", "The remaining notes are on the crystal's structure and ground state.", "The magnetic order is undecided, since the lowest states are too close to rank with confidence."]}}